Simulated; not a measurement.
{"formula": "Cr6BC3", "space_group": "Amm2", "property": "plasma frequency and Fermi velocity", "method": {"name": "r²SCAN", "program": "The DFT code and BoltzTraP2 26.3.1", "known_error": "In our tests on 28 metals, its plasma frequencies missed the measured ones by 13% in the median and were mostly too high, most of all in the magnets Fe and FeSn, at 1.7 and 2.6 times the measured."}, "notes": ["BoltzTraP2 interpolated the bands from 204 irreducible k-points. The sums over the Fermi surface are at 300 K, without spin–orbit coupling. The plasma frequency is Drude's, unscreened. All electrons are taken to have one mean free path λ, which isn't calculated. Correlations that make electrons heavier are left out.", "These are the figures of the magnetic order that is given, and can change much with that order.", "The remaining notes are on the crystal's structure and ground state.", "r²SCAN puts the magnetic metals Cr, Fe and Co too low in energy beside many of their compounds, so one that has been made can seem unstable, most of all where that element is among its competing phases.", "r²SCAN can give a metal moments that are too large, or that the real one lacks, and can choose the wrong order."], "structure": {"cell": {"a": 7.039, "b": 2.846, "c": 9.208}, "sites": [["Cr", "2a", 0, 0, 0], ["Cr", "2b", 0.5, 0, 0.1888], ["Cr", "4c", 0.1847, 0, 0.7232], ["Cr", "4c", 0.3154, 0, 0.4433], ["B", "2a", 0, 0, 0.3393], ["C", "2b", 0.5, 0, 0.8299], ["C", "4c", 0.2587, 0, 0.085]], "relaxed_in": "r²SCAN", "starting_structure": "a calculated one from the Materials Project"}, "values": {"plasma_frequency_eV": 2.59, "rms_fermi_velocity_1e5_m_per_s": 2.14, "resistivity_times_mean_free_path_1e-16_ohm_m2": 16.4, "lowest_plasma_frequency_eV": 1.17, "highest_plasma_frequency_eV": 3.4, "resistivity_times_mean_free_path_along_best_axis_1e-16_ohm_m2": 9.8, "resistivity_times_mean_free_path_along_worst_axis_1e-16_ohm_m2": 66.3}, "ground_state": {"method": "r²SCAN", "program": "dft", "energy_above_hull_meV_per_atom": 41, "magnetic_order": "antiferromagnetic"}, "notes_on_the_results": {"notes": ["The plasma frequency is 3.40 eV along b, 2.68 along a and 1.17 along c, with a root mean square of 2.59. On their own k-mesh, these sums have 0.52 states per eV and atom at the Fermi level.", "The resistivity times λ is 9.80 × 10⁻¹⁶ Ω m² along b, 15.3 along a and 66.3 along c, with a harmonic mean of 16.4."]}, "run_times": {"this_property": ["r²SCAN single point with band energies, 3 runs (20 atoms, 480 k-points, spin-polarised): from 40 s (bands at 84 k-points) to 95 s (bands at 320 k-points) on 16 vCPUs (AMD EPYC), summing to 3.2 min.", "BoltzTraP2, band interpolation and Boltzmann transport, 2 runs (20 atoms, 24 bands): 5 s (84 irreducible k-points) and 6 s (204 irreducible k-points) on 4 vCPUs (AMD EPYC).", "Together these used 52 vCPU-minutes."]}}